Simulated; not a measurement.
{"series": "Permittivity and gap: perovskite CaTiO₃ with 2 La for Ca and 2 M for Ti in 8 formula units, with its cations in a quasi-random order, stress-free", "what_changes": "M", "about": "These values are gathered from the members' own records, and the series may have further members that aren't given here. A pair of members is compared in the methods that have both. The methods disagree on it if two put it in opposite orders, each by more than any stated margin, and it's otherwise too close to tell if one is within that margin. Signs are counted likewise. A percentage is null where the mean size is within the margin. Agreement between methods doesn't show that they're right.", "quantities": [{"quantity": "1000 over the mean static permittivity", "methods_and_checks": ["DFT in VASP at 0 K, in small ordered cells, from structures that the learned potential PET-MAD proposed. Each functional has its own relaxations. A ferroelectric cell's permittivity is that of one frozen domain. So a dopant or strain that makes it more polar can lower it here, and yet raise it at room temperature, by bringing the Curie point nearer. No such permittivity has a check against measurements. Of the checks against measurements that bear on such cells, r²SCAN+rVV10 passed 2 and missed 3, as the members' records say. It missed the check of changes with doping and alloying. A doped cell is one arrangement in one shape of cell, either of which can decide the sign of a change. Undoped CaTiO₃'s permittivity in r²SCAN+rVV10 is about 290 to 590 along its axes, against a measured 170 at room temperature (quoted by Železný and others)."], "agreement": {"margin": 0.4, "all methods": {"on_each_pair's_order": {"agree": 2, "disagree": 1}}, "LDA against r²SCAN+rVV10": {"on_each_pair's_order": {"agree": 2, "disagree": 1}, "mean_difference": 0.967, "mean_absolute_difference_as_percent_of_the_mean_size": 41.8}}}, {"quantity": "the permittivity between fields of ±1 MV/cm along the most polarisable axis", "methods_and_checks": ["DFT in VASP at 0 K, in small ordered cells, from structures that the learned potential PET-MAD proposed. Each functional has its own relaxations. Of the checks against measurements that bear on such cells, r²SCAN+rVV10 passed none and missed 1, as the members' records say. A doped cell is one arrangement in one shape of cell, either of which can decide the sign of a change."], "agreement": {"margin": 4.5, "all methods": {"on_each_pair's_order": {"agree": 3, "disagree": 0}}, "LDA against r²SCAN+rVV10": {"on_each_pair's_order": {"agree": 3, "disagree": 0}, "mean_difference": -21.0, "mean_absolute_difference_as_percent_of_the_mean_size": 16.6}}}, {"quantity": "the gap, in eV", "methods_and_checks": ["DFT in VASP at 0 K, in small ordered cells, from structures that the learned potential PET-MAD proposed. Each functional has its own relaxations, but for the hybrids and any G₀W₀, which are on the r²SCAN+rVV10 structures. Of the checks against measurements that bear on such cells, HSE06 passed 1 and missed none, as the members' records say. A doped cell is one arrangement in one shape of cell, either of which can decide the sign of a change."], "agreement": {"margin": 0.02, "all methods": {"on_each_pair's_order": {"agree": 3, "disagree": 0}}, "LDA against r²SCAN+rVV10": {"on_each_pair's_order": {"agree": 3, "disagree": 0}, "mean_difference": -0.43, "mean_absolute_difference_as_percent_of_the_mean_size": 16.4}, "HSE06 against r²SCAN+rVV10": {"on_each_pair's_order": {"agree": 3, "disagree": 0}, "mean_difference": 1.16, "mean_absolute_difference_as_percent_of_the_mean_size": 44.3}, "dielectric-dependent hybrid against r²SCAN+rVV10": {"on_each_pair's_order": {"agree": 3, "disagree": 0}, "mean_difference": 1.22, "mean_absolute_difference_as_percent_of_the_mean_size": 46.5}}}]}